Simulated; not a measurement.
{"formula": "Co5Ir3", "space_group": "C2/c", "property": "magnetocrystalline anisotropy and orbital moments", "method": {"name": "r²SCAN with spin–orbit coupling, in the projected form, by second variation, summed by tetrahedra, without the spins' canting", "program": "dft", "known_error": "On 20 ferromagnetic metals in our tests, given their measured structures and orders, it had the measured easy direction for 16 and the anisotropy constant within a factor of two for 10, but another order can reverse its sign. r²SCAN has no unique form for spins that can tilt. On 60 random magnets with small cells, in the DFT code but with smearing, older PAW data and coarser k-meshes, the spin–orbit part in its multicollinear form, which we trust less, differed from the projected form's by a median of 21%, and had the other sign for 6."}, "notes": ["The anisotropy field is 2K/M, the magnetic hardness is √(K/μ₀M²), and the bound on the energy product is for a coercivity as large as that field.", "With so heavy an element, second variation can be a third off a self-consistent result.", "The anisotropy is for 0 K, and includes the dipolar energy. We haven't tested the orbital moments against measurements.", "An element's sites are numbered as they come in the structure.", "The remaining notes are on the crystal's structure and ground state.", "r²SCAN puts the magnetic metals Cr, Fe and Co too low in energy beside many of their compounds, so one that has been made can seem unstable, most of all where that element is among its competing phases.", "r²SCAN can give a metal moments that are too large, or that the real one lacks, and can choose the wrong order."], "values": {"anisotropy_constant_MJ_per_m3": 2.06, "anisotropy_energy_meV_per_magnetic_atom": 0.25, "easy_axis": "[−0.12 0 1]", "hard_axis": "[0.82 0 1]", "direction_is_clear_of_the_k_point_error": true, "anisotropy_field_T": 4.0, "magnetic_hardness_parameter": 1.25, "bound_on_the_energy_product_kJ_per_m3": 330, "spin_magnetisation_T": 1.29, "orbital_moments_μB": {"spins along [−0.12 0 1]": {"Co1": 0.095, "Co2": 0.1, "Co3": 0.095, "Ir1": 0.047, "Ir2": 0.064}, "spins along b": {"Co1": 0.097, "Co2": 0.095, "Co3": 0.096, "Ir1": 0.047, "Ir2": 0.045}}}, "structure": {"cell": {"a": 9.819, "b": 9.059, "c": 4.908, "beta": 116.07}, "sites": [["Co", "4e", 0, 0.0421, 0.25], ["Co", "8f", 0.1269, 0.29, 0.4979], ["Co", "8f", 0.2471, 0.0426, 0.7382], ["Ir", "4e", 0, 0.5409, 0.25], ["Ir", "8f", 0.1256, 0.2034, 0.0057]], "relaxed_in": "r²SCAN", "starting_structure": "a calculated one from the Alexandria database"}, "ground_state": {"method": "r²SCAN", "program": "dft", "energy_above_hull_meV_per_atom": 34, "magnetic_order": "ferromagnetic"}, "notes_on_the_results": {"notes": ["Spin–orbit coupling is added to the collinear state by second variation. In r²SCAN the spin moments within atomic spheres are Co1 2.01, Co2 1.96, Co3 2.01, Ir1 0.44, Ir2 0.56 μB. The magnetic atoms are taken to be those of Co1, Co2 and Co3.", "The easiest direction is [−0.12 0 1]. Spins along b cost 0.253 meV per magnetic atom more, and along [0.82 0 1], the hardest, 0.530. The barrier between the first two is K = 2.06 MJ/m³, to within about 0.14 from the k-points and how they are summed.", "In meV per magnetic atom, the energy along b less that along [−0.12 0 1] is made of +0.234 from spin–orbit coupling in second variation with smearing, +0.019 from removing the smearing and +0.000 from the dipolar fields between the atoms (without a sample's shape). Half the change in each element's spin–orbit energy is Co −0.099, Ir +0.305. That splits what two elements cause together equally between them, and would add up to the first part if second order were exact.", "Orbital moments are means over a site's atoms, projected on orthogonalised (Löwdin) atomic orbitals, in second variation, and positive where parallel to the atom's spin.", "The dipolar part is summed over the spin density of the run without spin–orbit coupling. It leaves out each atom's field on itself, taking an atom to be all the points that lie nearest to it. With touching spheres as the atoms, it would be +0.001 meV per magnetic atom, in place of +0.000.", "In its projected form, r²SCAN sees the spin density only along the direction that is being tested, so a tilt of the spins away from that direction has no exchange field. Symmetry lets the spins cant when they lie along some of these directions. The projected form leaves out the energy of that canting, which can exceed the whole anisotropy, and reverse its sign.", "The finest k-mesh has 1,960 points. The directions' energies are summed on it by tetrahedra, which have no smearing but converge more slowly with the k-mesh. The density, the spin and orbital moments and the elements' shares have a Gaussian smearing of 0.1 eV. The PAW data and the cutoff, of 627 eV, are the defaults of the DFT code."]}, "run_times": {"this_property": ["r²SCAN single point (16 atoms, 245 k-points, spin-polarised): 2.4 min on 8 vCPUs (Intel Xeon).", "NumPy and SciPy, dipolar sum over the spin density: 14 s on 8 vCPUs (Intel Xeon).", "r²SCAN single point with force-theorem magnetic anisotropy, continued from the converged state (16 atoms, 245 k-points, 1,960-point k-mesh for the non-self-consistent bands, spin-polarised): 28 min on 8 vCPUs (Intel Xeon).", "Together these used 4.1 vCPU-hours."]}}